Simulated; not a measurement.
{"material": "amorphous In₇₉Ga₁₄W₇ oxide", "family": "amorphous oxide semiconductors", "design": {"base": "In", "second": "W", "second_percent": 7, "third": "Ga", "third_percent": 14, "fourth": null, "fourth_percent": 0}, "nominal_atomic_percent": {"Ga": 5.37, "In": 30.33, "O": 61.61, "W": 2.69}, "method": "The learned potential PET-MAD-S 1.6 cooled 6 melts of about 100 atoms (starting temperature 3100 to 3400 K) at 70 to 210 K/ps, with its pressure corrected to DFT's, to 45% of their starting temperature, and then to 300 K in a few ps. r²SCAN+rVV10 then relaxed each glass's atoms and volume at 0 K. Springs kept the hot anions from pairing. So fast a quench leaves more disorder than a real glass has, and the composition may really crystallise or unmix. VASP then calculated the cells in r²SCAN+rVV10 at one k-point, without spin. A cell counts as relaxed if no force is over 0.15 eV/Å. A learned potential proposes how the ions follow a strain or a field, and directions in which it slides are pinned. That can leave one cell's modulus a fifth too high. The moduli are Voigt's averages, an upper bound. Neighbours are counted within 1.32 times the cation's usual distance to its three nearest anions, and their means are over the cations. The mean bond length averages each kind of bond's median. The formation energy is from the elements' crystals and molecules, whose runs had their own cutoff and k-meshes, with no correction. The electrons' responses are plain r²SCAN's. ε∞ is from our DFT code, by perturbation theory on a 3×3×3 mesh, with the cells as VASP had relaxed them. The ions' part of κ is VASP's, with Born charges from a finite field at one k-point. The spectrum is VASP's, of independent electrons on a 3×3×3 mesh, with the empty bands raised by HSE06's shift. Tauc's line is fitted where α is 30,000 to 200,000 per cm, and no gap is given where it ends well below the cells' lowest transitions. The index is at 633 nm, from our DFT code's ε∞, with that spectrum's dispersion.", "check_against_measurements": {"summary": "Against measurements on dense films and bulk glasses of oxides and oxynitrides, this method's mean error, and its root-mean-square error in a change, were: density 1% low and 5% (45 cases); Young's modulus 18% low and 21% (29 cases); index 1% high and 3% (34 cases); dielectric constant κ 3% low and 37% (76 cases); Tauc gap 13% low and 23% (31 cases, and 1 with no value). Over amorphous materials of all sorts, they were 1% high and 2% for 50 bond lengths, and 1% high and 13% for 53 coordination numbers. No formation energy or thermal conductivity was compared. Those cases had ε∞ from VASP's finite field at one k-point, so the index and κ with our DFT code's ε∞ haven't been compared with measurements.", "properties": {"density": {"bar": "met", "least_change_taken_as_resolved": "12%"}, "Young's modulus": {"bar": "missed, with an error in a change of 21% (23% among films), against a bar of 11% and 64% for predicting no change", "least_change_taken_as_resolved": "26%"}, "refractive index": {"bar": "missed, with an error in a change of 4.1% among films, against a bar of 3.5% and 19% for predicting no change", "least_change_taken_as_resolved": "7%"}, "dielectric constant κ": {"bar": "missed, with an error in a change of 37% (45% among films), against a bar of 15% and 90% for predicting no change", "least_change_taken_as_resolved": "57%"}, "mean bond length": {"bar": "missed, with an error in a change of 2.7% among films, against a bar of 2% and 22% for predicting no change", "least_change_taken_as_resolved": "4%"}, "mean coordination number": {"bar": "missed, with an error in a change of 13% (15% among films), against a bar of 10% and 69% for predicting no change", "least_change_taken_as_resolved": "17%"}}}, "density_g_per_cm3": {"mean": 6.743, "standard_error": 0.059, "cells": 6}, "youngs_modulus_gpa": {"mean": 109.392, "standard_error": 2.318, "cells": 6}, "refractive_index": {"mean": 2.153, "standard_error": 0.006, "cells": 4}, "static_dielectric_constant": {"mean": 16.537, "standard_error": 0.495, "cells": 4}, "tauc_gap_ev": {"mean": 2.686, "standard_error": 0.068, "cells": 4}, "mean_coordination": {"mean": 5.561, "standard_error": 0.061, "cells": 6}, "mean_bond_length_angstrom": {"mean": 2.112, "standard_error": 0.003, "cells": 6}, "formation_energy_ev_per_atom": {"mean": -1.865, "standard_error": 0.007, "cells": 6}, "reuss_lower_bound_on_youngs_modulus_gpa": 102.257, "neighbours": {"Ga": {"O": {"number": 4.531, "median_distance_angstrom": 1.885}}, "In": {"O": {"number": 5.731, "median_distance_angstrom": 2.162}}, "O": {"Ga": {"number": 0.393, "median_distance_angstrom": 1.885}, "In": {"number": 2.827, "median_distance_angstrom": 2.162}, "W": {"number": 0.247, "median_distance_angstrom": 1.903}}, "W": {"O": {"number": 5.688, "median_distance_angstrom": 1.903}}}, "spectrum": {"note": "Near and below the gap it includes the defect states that so fast a quench leaves.", "photon_energy_ev": [1.7, 2.2, 2.7, 3.2, 3.7, 4.2, 4.7, 5.2, 5.7], "epsilon_2": [0.0, 0.0, 0.032, 0.267, 0.748, 1.292, 1.824, 2.233, 2.652]}, "notes_on_the_results": {"remarks": ["1 of the 6 melts showed Bragg peaks at first, and ended amorphous only when cooled again, faster.", "HSE06's highest filled and lowest empty levels at Γ, which may be a defect's, lie 2.49, 2.38, 2.67, 2.53 eV apart in the cells. It puts the six levels on each side of the gap 1.06 eV further apart, on average, than r²SCAN does.", "Tauc's line is fitted to the cells' mean r²SCAN spectrum of independent electrons, raised by that much, where α is 30,000 to 200,000 cm⁻¹. α first reaches 10,000 cm⁻¹ at 3.05 eV and 100,000 cm⁻¹ at 4.10 eV.", "The cells' own indices are 2.168, 2.145, 2.158, 2.142, and those cells' mean density is 6.793 g/cm³."]}, "run_times": ["r²SCAN response to a field in our DFT code, 4 runs (97 to 102 atoms): 30 to 36 s each on one H100."]}